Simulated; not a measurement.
{"formula": "Ti4RhIr2", "space_group": "R-3m", "property": "electric field gradients and quadrupole couplings", "method": {"name": "r²SCAN", "program": "dft", "known_error": "These runs use's own PAW data, which differ from the ground state's."}, "notes": ["The gradients are for atoms at rest. Vzz is the tensor's principal value of largest size. A coupling is the size of eQVzz/h, for the isotope's tabulated quadrupole moment Q (Stone, IAEA, INDC(NDS)-0833, 2021). A site's number counts its element's sites in the structure's order.", "Spin–orbit coupling is left out, which can move the gradients at and beside Ir. In our tests it moved some heavy elements' by next to nothing, and Bi's in Bi₂Se₃ by over half."], "caution": "Some of these results are doubtful; see the notes after them.", "structure": {"cell": {"a": 4.327, "c": 20.97}, "sites": [["Ti", "6c", 0, 0, 0.1297], ["Ti", "6c", 0, 0, 0.3809], ["Rh", "3a", 0, 0, 0], ["Ir", "6c", 0, 0, 0.2522]], "relaxed_in": "r²SCAN", "starting_structure": "a calculated one from the Alexandria database"}, "values": {"sites": {"Ti1": {"Vzz_1e21_V_per_m2": -4.36, "asymmetry": 0.0, "isotope": "49Ti", "quadrupole_coupling_size_MHz": 26.0, "highest_NQR_line_MHz": 5.58}, "Ti2": {"Vzz_1e21_V_per_m2": 4.01, "asymmetry": 0.0, "isotope": "49Ti", "quadrupole_coupling_size_MHz": 23.9, "highest_NQR_line_MHz": 5.13}, "Rh": {"Vzz_1e21_V_per_m2": -1.05, "asymmetry": 0.0}, "Ir": {"Vzz_1e21_V_per_m2": 2.7, "asymmetry": 0.0, "Vzz_axis": "along c (towards a neighbouring Ti)", "isotope": "191Ir", "quadrupole_coupling_size_MHz": 53.2, "highest_NQR_line_MHz": 26.6}}}, "ground_state": {"method": "r²SCAN", "program": "dft", "energy_above_hull_meV_per_atom": 39, "magnetic_order": "none"}, "notes_on_the_results": {"notes": ["By Löwdin's projections in the DFT code, Ir's d orbitals hold 7.98 electrons, and dxy + dx²−y² − (dxz + dyz)/2 − dz² is 0.00, with z along the axis of Vzz. These counts move charge from anions to cations, so they compare only between sites with like neighbours, and to about 0.03 electron. A positive imbalance makes Vzz more positive, but uneven p orbitals, which aren't counted, often outweigh it.", "The gradient at Ir is less sure than the known error says.", "At Ti1, Ti2 and Rh, a coarser mesh of k-points may change the gradient by up to a quarter, or by 0.04 × 10²¹ V/m² where it is small."]}, "run_times": {"this_property": ["r²SCAN single point with electric field gradients (7 atoms, 4,000 k-points): 2.1 min on 4 vCPUs (Intel Xeon).", "r²SCAN single point with electric field gradients on a coarser k-mesh as a check (7 atoms, 1,728 k-points): 41 s on 4 vCPUs (Intel Xeon).", "r²SCAN single point (7 atoms, 864 k-points): 19 s on 4 vCPUs (AMD EPYC).", "Together these used 13 vCPU-minutes."]}}